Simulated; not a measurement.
{"formula": "RbCu2I3", "space_group": "Cmcm", "property": "infrared spectrum", "method": {"name": "r²SCAN+rVV10, from the harmonic vibrations at Γ and the Born charges, with the response to a field in r²SCAN", "program": "dft", "known_error": "In our tests of r²SCAN on 200 measured infrared and Raman lines of 41 crystals, half of the frequencies were within 1.6% and nine in ten within 7%, soft ones worst, but no intensity was compared with a measurement."}, "notes": ["By symmetry, the optical modes are 5Ag + 6B1g + 3B2g + 4B3g, seen in Raman spectra alone; 4B1u + 5B2u + 4B3u, seen in infrared spectra alone; and 2Au, seen in neither.", "Only a few kinds of bond are examined in naming a mode's motion, so it may also stretch others.", "The lines are at their harmonic, transverse frequencies. Stability away from Γ wasn't calculated. Intensities are areas, averaged over directions and for a mole of the formula as it's written. A relative one has the largest as 100, and is null where symmetry forbids the line. Brackets give the direction of the field that is absorbed. Only the main shares of the kinetic energy are given.", "The values leave out spin–orbit coupling.", "The remaining notes are on the crystal's structure and ground state.", "A real form can lie above another if it is made at high pressure or temperature. DFT can also misrank two forms, as r²SCAN puts rutile above anatase, and hcp Co above bcc.", "r²SCAN binds monovalent Cu in halides too weakly against divalent Cu and the metal, by 0.3 to 0.5 eV for each Cu atom in our tests against measurement. So it makes the real CuCl, CuBr and CuI unstable, and halides with less Cu too stable.", "r²SCAN+rVV10 puts Cu's and Ag's filled d levels too high, so such a compound's gap is typically 1 to 2 eV too narrow, and can close.", "With spin–orbit coupling a gap in r²SCAN+rVV10 is usually too narrow, so it needn't be nearer the real one than the gap without."], "caution": "The crystal's structure or ground state is in some doubt; see the notes after the results.", "values": {"infrared_active_lines": 13, "strongest_line_cm-1": 143, "its_intensity_km_per_mol": 49.4, "total_intensity_km_per_mol": 217, "highest_polar_longitudinal_frequency_cm-1": 182, "lines": [{"frequency_cm-1": 25, "symmetry": "B1g", "relative_intensity": null, "raman_active": true, "kinetic_energy": "I 86%"}, {"frequency_cm-1": 27, "symmetry": "B2u (∥ b)", "relative_intensity": 25, "raman_active": false, "kinetic_energy": "I 65%, Rb 34%"}, {"frequency_cm-1": 35, "symmetry": "Ag", "relative_intensity": null, "raman_active": true, "kinetic_energy": "Rb 70%, I 19%"}, {"frequency_cm-1": 39, "symmetry": "B1g", "relative_intensity": null, "raman_active": true, "kinetic_energy": "I 47%, Rb 29%, Cu 24%"}, {"frequency_cm-1": 46, "symmetry": "B1u (∥ c)", "relative_intensity": 16, "raman_active": false, "kinetic_energy": "Cu 72%, I 23%"}, {"frequency_cm-1": 46, "symmetry": "B3u (∥ a)", "relative_intensity": 5, "raman_active": false, "kinetic_energy": "I 78%, Cu 20%"}, {"frequency_cm-1": 49, "symmetry": "B2g", "relative_intensity": null, "raman_active": true, "kinetic_energy": "Cu 77%, I 23%"}, {"frequency_cm-1": 52, "symmetry": "B3g", "relative_intensity": null, "raman_active": true, "kinetic_energy": "I 57%, Cu 31%"}, {"frequency_cm-1": 55, "symmetry": "B2u (∥ b)", "relative_intensity": 23, "raman_active": false, "kinetic_energy": "Rb 51%, I 39%"}, {"frequency_cm-1": 56, "symmetry": "Ag", "relative_intensity": null, "raman_active": true, "kinetic_energy": "I 95%"}, {"frequency_cm-1": 62, "symmetry": "B2g", "relative_intensity": null, "raman_active": true, "kinetic_energy": "I 55%, Cu 45%"}, {"frequency_cm-1": 63, "symmetry": "Ag", "relative_intensity": null, "raman_active": true, "kinetic_energy": "I 40%, Cu 31%, Rb 29%"}, {"frequency_cm-1": 64, "symmetry": "B3u (∥ a)", "relative_intensity": 60, "raman_active": false, "kinetic_energy": "Rb 82%, I 17%"}, {"frequency_cm-1": 66, "symmetry": "Au", "relative_intensity": null, "raman_active": false, "kinetic_energy": "I 57%, Cu 43%"}, {"frequency_cm-1": 67, "symmetry": "B1g", "relative_intensity": null, "raman_active": true, "kinetic_energy": "Rb 42%, I 31%, Cu 27%"}, {"frequency_cm-1": 71, "symmetry": "B3g", "relative_intensity": null, "raman_active": true, "kinetic_energy": "Rb 70%, I 21%"}, {"frequency_cm-1": 72, "symmetry": "B1u (∥ c)", "relative_intensity": 11, "raman_active": false, "kinetic_energy": "I 66%, Cu 29%"}, {"frequency_cm-1": 77, "symmetry": "B1g", "relative_intensity": null, "raman_active": true, "kinetic_energy": "I 45%, Rb 29%, Cu 27%"}, {"frequency_cm-1": 79, "symmetry": "B2u (∥ b)", "relative_intensity": 0, "raman_active": false, "kinetic_energy": "I 65%, Cu 35%"}, {"frequency_cm-1": 85, "symmetry": "B1u (∥ c)", "relative_intensity": 73, "raman_active": false, "kinetic_energy": "Rb 76%, I 21%"}, {"frequency_cm-1": 110, "symmetry": "B3g", "relative_intensity": null, "raman_active": true, "kinetic_energy": "I 82%, Rb 18%"}, {"frequency_cm-1": 112, "symmetry": "Au", "relative_intensity": null, "raman_active": false, "kinetic_energy": "Cu 57%, I 43%", "motion": "stretches Cu–I"}, {"frequency_cm-1": 118, "symmetry": "B3g", "relative_intensity": null, "raman_active": true, "kinetic_energy": "Cu 60%, I 40%", "motion": "stretches Cu–I"}, {"frequency_cm-1": 125, "symmetry": "Ag", "relative_intensity": null, "raman_active": true, "kinetic_energy": "I 94%"}, {"frequency_cm-1": 125, "symmetry": "B2u (∥ b)", "relative_intensity": 36, "raman_active": false, "kinetic_energy": "Cu 68%, I 32%", "motion": "stretches Cu–I"}, {"frequency_cm-1": 127, "symmetry": "B3u (∥ a)", "relative_intensity": 11, "raman_active": false, "kinetic_energy": "I 81%, Cu 18%", "motion": "stretches Cu–I"}, {"frequency_cm-1": 127, "symmetry": "B1g", "relative_intensity": null, "raman_active": true, "kinetic_energy": "I 56%, Cu 44%", "motion": "stretches Cu–I"}, {"frequency_cm-1": 133, "symmetry": "B2g", "relative_intensity": null, "raman_active": true, "kinetic_energy": "Cu 78%, I 22%", "motion": "stretches Cu–I"}, {"frequency_cm-1": 134, "symmetry": "B1u (∥ c)", "relative_intensity": 28, "raman_active": false, "kinetic_energy": "Cu 73%, I 26%", "motion": "stretches Cu–I"}, {"frequency_cm-1": 143, "symmetry": "B3u (∥ a)", "relative_intensity": 100, "raman_active": false, "kinetic_energy": "I 60%, Cu 40%", "motion": "stretches Cu–I"}, {"frequency_cm-1": 153, "symmetry": "Ag", "relative_intensity": null, "raman_active": true, "kinetic_energy": "I 51%, Cu 49%", "motion": "stretches Cu–I"}, {"frequency_cm-1": 177, "symmetry": "B2u (∥ b)", "relative_intensity": 51, "raman_active": false, "kinetic_energy": "Cu 65%, I 35%", "motion": "stretches Cu–I"}, {"frequency_cm-1": 178, "symmetry": "B1g", "relative_intensity": null, "raman_active": true, "kinetic_energy": "Cu 65%, I 35%", "motion": "stretches Cu–I"}]}, "structure": {"cell": {"a": 11.054, "b": 13.493, "c": 5.314}, "sites": [["Rb", "4c", 0, 0.1927, 0.25], ["Cu", "8e", 0.3377, 0, 0], ["I", "4c", 0, 0.612, 0.25], ["I", "8g", 0.2117, 0.8716, 0.25]], "relaxed_in": "r²SCAN+rVV10", "starting_structure": "a calculated one from the Materials Project"}, "ground_state": {"method": "r²SCAN+rVV10", "program": "dft", "energy_above_hull_meV_per_atom": 11, "magnetic_order": "none"}, "notes_on_the_results": {"notes": ["The Born charges, as means over directions and each element's atoms, are 1.35 for Rb, 0.89 for Cu and −1.04 for I. A line's dipole needn't follow from the mean Born charges, since their principal values run from −1.51 to −0.68 for I.", "The remaining notes are on the crystal's structure and ground state.", "Another structure of this formula, one from the Materials Project in space group Pnma, lies 6 meV per atom below the crystal."]}, "run_times": {"this_property": ["r²SCAN+rVV10 finite-difference Γ-point phonons with their ground state (12 atoms, 45 k-points): 59 s on 16 vCPUs (AMD EPYC).", "r²SCAN DFPT permittivity and Born charges with their ground state (12 atoms, 45 k-points, further k-points of its own for the field's response): 24 s on 16 vCPUs (AMD EPYC).", "Together these used 22 vCPU-minutes."]}}